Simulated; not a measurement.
{"formula": "BiAlF6", "space_group": "R-3", "property": "relaxed structure and formation energy", "method": {"name": "r²SCAN", "program": "our DFT code", "known_error": "On oxides and halides in our tests, it missed measured formation enthalpies by 0.07 eV per atom and volumes by 1% on average. Its competing phases and elements may have used any of our builds. Put on one zero, their energies agreed within 0.13 meV per atom in nine of ten, but about one magnetic run in fifty ended in another state."}, "notes": ["The values with spin–orbit coupling rest on a further run, with no atom moved. All the others leave it out. In our tests on four compounds of Pb, formation energies lay 0.12 eV per atom below measured enthalpies on average without the coupling, and 0.03 below with it.", "The hull is built from a list of measured and predicted phases of these elements, in the same method. Most of those were relaxed by a learned potential and then loosely by DFT, which in a few left the potential's cell as it was.", "Without spin–orbit coupling, which lowers free atoms of Tl, Pb, Bi and Po, the cohesive energy is too high.", "The formation energy is relative to rhombohedral Bi, fcc Al and F₂ molecules.", "Our list of phases has no other structure of this formula, so none was compared.", "Without spin–orbit coupling, the gap in r²SCAN of a compound of Pb, Bi or Po can be far wider than the real one, as it is in PbTe and Bi₂Te₃.", "With spin–orbit coupling a gap in r²SCAN is usually too narrow, so it needn't be nearer the real one than the gap without."], "caution": "Some of these results are doubtful; see the notes after them.", "values": {"formation_energy_eV_per_atom": -3.189, "energy_above_hull_meV_per_atom": 52, "cohesive_energy_eV_per_atom": 4.58, "band_gap_eV": 6.1, "gap_is_direct": true, "least_direct_gap_eV": 6.1, "density_g_per_cm3": 5.25, "volume_Å3_per_atom": 13.84, "magnetic_order": "none", "formation_energy_with_spin_orbit_eV_per_atom": -3.11, "band_gap_with_spin_orbit_eV": 5.07, "least_direct_gap_with_spin_orbit_eV": 5.1, "dimensions_of_bonding": 3, "is_polar": false, "nearest_neighbours_Å": {"Al–F": 1.81, "Bi–F": 2.28}, "neighbours": {"Bi": "6 F at 2.28 Å [BiF₆ octahedron]", "Al": "6 F at 1.81 Å [AlF₆ octahedron]", "F": "1 Al at 1.81 Å and 1 Bi at 2.28 Å (Al–F–Bi 138°)"}, "shortest_distances_of_other_pairs_Å": {"Bi–Al": 3.82}, "lowest_mixture_of_other_formulas": [{"formula": "AlF3", "space_group": "R-3c", "share_of_atoms": 0.5, "formation_energy_eV_per_atom": -3.87, "structure_is_from": "the Materials Project"}, {"formula": "BiF3", "space_group": "Pnma", "share_of_atoms": 0.5, "formation_energy_eV_per_atom": -2.612, "structure_is_from": "the Materials Project"}], "energy_above_that_mixture_meV_per_atom": 52}, "structure": {"cell": {"a": 5.199, "c": 14.19}, "sites": [["Bi", "3a", 0, 0, 0], ["Al", "3b", 0, 0, 0.5], ["F", "18f", 0.0044, 0.2856, 0.5739]], "relaxed_in": "r²SCAN", "before_relaxation": {"source": "a calculated one from the Alexandria database", "space_group": "R-3", "cell": {"a": 5.392, "c": 14.304}, "sites": [["Bi", "3a", 0, 0, 0], ["Al", "3b", 0, 0, 0.5], ["F", "18f", 0.0293, 0.2905, 0.574]]}}, "repeats": [{"of": "relaxation and ground state", "report": ["VASP relaxed BiAlF₆ again in r²SCAN, from our DFT code's structure but with its own starting spins, with VASP's own PAW files and energies of the elements. Our DFT code's values are in brackets.", "It has space group R-3, with a = 5.196 Å (5.199 Å), c = 14.186 Å (14.190 Å), and no atom shifted by more than 0.005 Å within the cell.", "Formation energy: −3.201 eV per atom (−3.189).", "Volume: 13.82 Å³ per atom (13.84).", "Gap: 6.10 eV (6.10)."], "run_times": {"this_calculation": ["The learned potential PET-OMat, finite-difference Hessian to precondition DFT's relaxation (8 atoms): 13 s on 4 vCPUs (AMD EPYC)."]}}], "notes_on_the_results": {"notes": ["DFT reaches this structure both by itself and after a learned potential has taken the relaxation's first steps. Its relaxation looked for no distortion of lower symmetry, except any that an order of spins or orbitals brings. A separate calculation of its harmonic phonons, in the same method, gave an imaginary mode. That may mean that the crystal would distort at 0 K. These values are for the structure as given.", "Through its 6 F, Bi shares corners with 6 Al. Through its 6 F, Al shares corners with 6 Bi.", "No moments survive from a start with parallel spins.", "The band gap is direct, at the zone-boundary point k = (0, 0, 1.5). Here k is in the reciprocal axes of the conventional cell."]}, "run_times": {"relaxation_and_ground_state": ["The learned potential PET-MAD, first guess at the structure, which DFT may not use (8 atoms): 20 s on 4 vCPUs (AMD EPYC).", "Our DFT code, r²SCAN single point, 4 runs (8 atoms): from 5 s (4×4×4 k-mesh) to 10 s (7×7×7 k-mesh) on 4 vCPUs (AMD EPYC), summing to 27 s.", "Our DFT code, r²SCAN relaxation, 2 runs (8 atoms, 7 steps): 8 s (4×4×4 k-mesh) and 9 s (98 k-points) on 4 vCPUs (AMD EPYC).", "Our DFT code, r²SCAN single point with band energies, 3 runs (8 atoms, 98 k-points): from 6 s (bands at 7 k-points) to 9 s (bands at 92 k-points) on 4 vCPUs (AMD EPYC), summing to 23 s.", "Our DFT code, r²SCAN+SOC single point with band energies (8 atoms, 4×4×4 k-mesh, bands at 9 k-points): 8 s on 4 vCPUs (AMD EPYC).", "Our DFT code, r²SCAN+SOC single point with band energies (8 atoms, 4×4×4 k-mesh, with a search for the band edges over many further k-points): 7 s on 16 vCPUs (AMD EPYC).", "Together these used 8.2 vCPU-minutes."]}}